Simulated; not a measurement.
{"formula": "Mg2NbPt3Sb3", "space_group": "Cc", "property": "spin–orbit splittings at the band edges", "method": {"name": "r²SCAN with spin–orbit coupling", "program": "dft", "known_error": "In our tests on 11 semiconductors with no atom heavier than tellurium, r²SCAN's split-off energies were typically 5% under the measured ones (in Carrier and Wei, arXiv:cond-mat/0403409), while its gaps are usually too narrow, and its spin splittings have had only one test against measurement (Sakano et al., arXiv:1205.3005)."}, "notes": ["The bands, and so the gap, were made self-consistent with spin–orbit coupling, with no atom moved.", "Coordinates of k are in the reciprocal axes of the conventional cell.", "The remaining notes are on the crystal's structure and ground state.", "With spin–orbit coupling a gap in r²SCAN is usually too narrow, so it needn't be nearer the real one than the gap without."], "caution": "Some of these results are doubtful; see the notes after them.", "values": {"r²SCAN_gap_without_the_coupling_eV": 0.51, "r²SCAN_gap_with_the_coupling_eV": 0.38, "valence_top_at": "near k = (0.01, 0.04, 0)", "conduction_bottom_at": "Γ", "valence_spin_splitting_meV": 13, "valence_spin_splitting_coefficient_α_eV_Å": 0.38, "conduction_spin_splitting_meV": 0, "conduction_spin_splitting_coefficient_α_eV_Å": 0.19}, "structure": {"cell": {"a": 7.697, "b": 13.323, "c": 7.701, "beta": 109.51}, "sites": [["Mg", "4a", 0, 0.0833, 0], ["Mg", "4a", 0.0049, 0.2515, 0.5005], ["Nb", "4a", 0.0047, 0.417, 0.0015], ["Pt", "4a", 0.3651, 0.416, 0.1221], ["Pt", "4a", 0.3837, 0.2425, 0.6231], ["Pt", "4a", 0.3882, 0.0755, 0.1353], ["Sb", "4a", 0.243, 0.0849, 0.7547], ["Sb", "4a", 0.2557, 0.2465, 0.25], ["Sb", "4a", 0.2617, 0.412, 0.7486]], "relaxed_in": "r²SCAN", "starting_structure": "a calculated one from the Open Quantum Materials Database"}, "ground_state": {"method": "r²SCAN", "program": "dft", "energy_above_hull_meV_per_atom": 0, "magnetic_order": "none"}, "notes_on_the_results": {"notes": ["r²SCAN's gap with the coupling, 0.38 eV, is well under HSE06's with spin–orbit coupling, 0.64, which can make the spin splittings many times too large.", "Without the coupling, the valence edge at Γ has three levels within 189 meV. With it, the second pair of levels there lies 133 meV lower than the first, and the third 676 meV lower. The closest fit to one threefold level has a split-off energy of 593 meV. That doesn't count as a value, since without the coupling another level lies 787 meV lower, and the coupling here may be strong enough to mingle the two.", "Without the coupling, the conduction edge isn't a threefold level that lies clear of the other bands, so it gets no split-off energy.", "Spins at the valence edge: the band's two branches lie 13 meV apart. The edge lies 0.023 Å⁻¹ from Γ, where time reversal makes them meet, and 2.0 meV higher than the band there. Near Γ they part by 2αk, with a linear coefficient α of 0.38 eV Å across [3 0 1] and next to nothing along it. The spins mix Rashba's pattern with Dresselhaus's. Their component along any one axis makes up at most 61% of their squared length, with each direction of k weighted by its splitting squared. But the spin–orbit field that splits the branches keeps less to one axis than the spins do, since they follow it more fully along some axes than along others. The field's share, which is the largest α² over the sum of α² along α's three principal axes, is 54%, and counts as the overall share. Rashba's pattern makes up 52% of the spins' squared length, with the same weights.", "Spins at the conduction edge: the band's two branches lie within 1 meV of each other. Near Γ they part by 2αk, with a linear coefficient α of 0.19 eV Å along [0 1 0], 0.14 roughly along [3 0 1], and next to nothing at right angles to both. The spins mix Rashba's pattern with Dresselhaus's. Their component along any one axis makes up at most 65% of their squared length, with each direction of k weighted by its splitting squared. Rashba's pattern makes up 34% of the spins' squared length, with the same weights.", "The remaining notes are on the crystal's structure and ground state.", "The ground state's band edges weren't searched for again with spin–orbit coupling, so its gap with that may be too wide.", "Without spin–orbit coupling, a narrow gap in r²SCAN of a compound of Sb, Te, Hg or Tl can be too wide as well as too narrow."]}, "run_times": {"this_property": ["r²SCAN+SOC single point with band energies (18 atoms, 36 k-points, with a search for the band edges over many further k-points): 2.6 min on 16 vCPUs (Intel Xeon)."]}}